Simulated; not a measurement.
{"formula": "Eu(HF2)2", "space_group": "Fddd", "property": "refractive index and optical absorption", "method": {"name": "r²SCAN by independent particles, moved to HSE06's gap, without excitons, local fields, phonons or spin–orbit coupling", "program": "dft", "known_error": "We have no test on magnets, and in our tests on 54 other crystals with direct gaps over 1.2 eV, it missed the refractive index measured below the gap by 3% on average."}, "notes": ["The onsets share the error of HSE06's gap. In our tests on three rock-salt chalcogenides of divalent europium, HSE06's gap was 1 to 1.5 eV narrower than the measured one, and we have no test on its other compounds.", "The remaining notes are on the crystal's structure and ground state.", "r²SCAN can make the volume of a compound of divalent Eu 5% too small.", "Going by its formulas, the lowest mixture of competing phases holds more trivalent Eu than the crystal does. r²SCAN binds that ion too weakly, and so puts the crystal too low against that mixture, by up to about 40 meV per atom.", "r²SCAN puts europium's filled 4f states too high, so the real gap may be much wider than r²SCAN's.", "r²SCAN can choose the wrong magnetic order, or give one to a crystal that really has none."], "caution": "Some of these results are doubtful; see the notes after them.", "structure": {"origin_choice": 2, "cell": {"a": 5.718, "b": 10.765, "c": 11.269}, "sites": [["Eu", "8a", 0.125, 0.125, 0.125], ["H", "16g", 0.125, 0.125, 0.5027], ["F", "32h", 0.0284, 0.3079, 0.9959]], "relaxed_in": "r²SCAN", "starting_structure": "a calculated one, made by putting other elements into a structure from the Materials Project or the Crystallography Open Database and relaxing it with the learned potential PET-OMat"}, "values": {"refractive_index_at_long_wavelengths": 1.45, "electronic_permittivity": 2.1, "refractive_index_at_589_nm": 1.46, "refractive_index_at_589_nm_by_polarisation": {"along a": 1.48, "along b": 1.47, "along c": 1.44}, "birefringence_at_long_wavelengths": 0.038, "birefringence_at_589_nm": 0.037, "abbe_number": 48, "onset_of_direct_absorption_at_1_per_μm_eV": 4.83, "onset_above_band_gap_eV": 1.66, "onset_of_direct_absorption_at_10_per_μm_eV": 4.91, "direct_absorption_at_589_nm_per_μm": 0, "efficiency_of_an_ideal_solar_cell_0.5_μm_thick_by_direct_absorption_percent": 0.1}, "ground_state": {"method": "r²SCAN", "program": "dft", "energy_above_hull_meV_per_atom": 79, "magnetic_order": "ferromagnetic", "kind_of_order_is_decided_in_this_method": false}, "notes_on_the_results": {"notes": ["Every transition is moved up by 2.38 eV, which makes the least direct gap 3.18 eV, as in HSE06. That is also its band gap, to within 0.02 eV.", "The transition across r²SCAN's least direct gap, at Γ, is forbidden or nearly so: its Kane energy 2|p|²/m is under 0.01 eV. No transition at that point up to 3.0 eV higher has a mean Kane energy of 1 eV.", "Direct absorption that is under 1 per μm, but can still matter in a thick piece, begins at the least direct gap of 3.18 eV.", "Some polarisation reaches 1 per μm at 4.76 eV, and at 4.87 eV all of them do, a spread of 0.11 eV. By axis, it is first reached at 4.87 eV along a, 4.85 eV along b and 4.76 eV along c.", "Up to 10 eV, the mean ε₂, smoothed by 0.1 eV, has peaks of 1.0 at 5.0 eV, 0.76 at 6.0 eV and 0.69 at 7.1 eV.", "Sunlight (AM1.5G) offers 1.2 mA/cm² above the band gap of 3.17 eV, of which a film 500 nm thick on a mirror, with no reflection at its front, absorbs 0.1. With only the radiative loss of a perfect absorber with that gap, a film's efficiency would be 0.1%. That is as uncertain as the absorption near the edge.", "The shift exceeds the gap that it corrects, so the strength of the absorption near the edge is uncertain. Where that absorption is strong, the index is uncertain too, even at long wavelengths. In a magnet one shift for all transitions is crude, and those within an ion's own shell, which colour many such crystals, are missing. r²SCAN misplaces the f levels of Eu, so the transitions from or to them are unreliable.", "The remaining notes are on the crystal's structure and ground state.", "The magnetic order is undecided, since the lowest states are too close to rank with confidence.", "The gap depends on the order: in r²SCAN and on the same k-points, another state, with opposed spins and no net moment, has a gap that is 0.16 eV wider."]}, "run_times": {"this_property": ["HSE06 single point with band energies (14 atoms, 45 k-points, bands at 4 k-points, spin-polarised): 35 s on 16 vCPUs (Intel Xeon).", "r²SCAN single point with independent-particle optics (14 atoms, 240 k-points, 120-point k-mesh for the optics, 118 bands, k·p interpolation between the k-points, spin-polarised): 46 s on 16 vCPUs (Intel Xeon).", "r²SCAN single point with independent-particle optics (14 atoms, 240 k-points, 1 k-point for the optics, 43 empty bands, spin-polarised): 26 s on 16 vCPUs (Intel Xeon).", "Together these used 29 vCPU-minutes."]}}